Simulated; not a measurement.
{"formula": "C13H13NO2", "space_group": "P-1", "property": "orbital make-up of the electronic states", "method": {"name": "r²SCAN+rVV10, with Löwdin's projections of the states", "program": "our DFT code", "known_error": "In our tests on 61 crystals, our DFT code and VASP agreed within 0.05 eV on a centre and 1 point on a share nine times in ten, but another choice of orbitals often changes a share by 10 to 60% of itself, and typically moves a centre by 0.1 eV, or by 0.3 for an early metal's d and 0.7 for a metal's p."}, "notes": ["Our DFT code projects the states on free atoms' orbitals, made orthogonal by Löwdin's method, and our own script averages over energy, so counts and shares are approximate.", "A shell's centre is the mean energy of the middle 80% of its filled states, over all its element's atoms, and its marks are the means around their 10% and 90% points. Its count includes its share of the bonds, so a formally empty shell has one too.", "What a shell has below the lowest energy that is counted, as in the 2s bands of N, O and F, is left out, so its count can be short.", "Energies are from the valence-band top, and states are counted down to −12 eV. A shell may have gaps between its marks, so its centre is a mean and needn't be a level. Weight in a distant band can pull a mark far out, and the centre too.", "The shares of the highest filled and the lowest empty state are means over any states that are degenerate with them. Those within 0.3 eV can differ, since a flatter band nearby can outweigh that state.", "The rest of the states lies in shells that aren't named, such as most elements' outer s, or in no orbital, as between the atoms.", "The remaining notes are on the crystal's structure and ground state.", "In a crystal of molecules, the gap in r²SCAN+rVV10 was typically 35 to 45% narrower than by G₀W₀ in our tests."], "structure": {"cell": {"a": 7.285, "b": 7.231, "c": 10.737, "alpha": 81.45, "beta": 86.81, "gamma": 62.56}, "sites": [["C", "2i", 0.0321, 0.2091, 0.0715], ["C", "2i", 0.0485, 0.8124, 0.6963], ["C", "2i", 0.0717, 0.2108, 0.1922], ["C", "2i", 0.1639, 0.2355, 0.9741], ["C", "2i", 0.2051, 0.2415, 0.6331], ["C", "2i", 0.2523, 0.2549, 0.7651], ["C", "2i", 0.3197, 0.3164, 0.5312], ["C", "2i", 0.3331, 0.2626, 0.0084], ["C", "2i", 0.3737, 0.2607, 0.1392], ["C", "2i", 0.4257, 0.2825, 0.7908], ["C", "2i", 0.436, 0.6912, 0.3121], ["C", "2i", 0.4631, 0.2872, 0.9148], ["C", "2i", 0.4536, 0.7744, 0.4309], ["H", "2i", 0.0394, 0.0371, 0.363], ["H", "2i", 0.0372, 0.3257, 0.6187], ["H", "2i", 0.0991, 0.8126, 0.9506], ["H", "2i", 0.0791, 0.6886, 0.6391], ["H", "2i", 0.1936, 0.8023, 0.7256], ["H", "2i", 0.2499, 0.0752, 0.6294], ["H", "2i", 0.2512, 0.4884, 0.5173], ["H", "2i", 0.2769, 0.7657, 0.2756], ["H", "2i", 0.3039, 0.2723, 0.4409], ["H", "2i", 0.3663, 0.735, 0.5072], ["H", "2i", 0.3865, 0.9462, 0.4136], ["H", "2i", 0.4067, 0.691, 0.0602], ["H", "2i", 0.4785, 0.5233, 0.3337], ["O", "2i", 0.2367, 0.2357, 0.2253], ["O", "2i", 0.5159, 0.2781, 0.1803], ["N", "2i", 0.1247, 0.2334, 0.8537]], "relaxed_in": "r²SCAN+rVV10", "starting_structure": "a measured one from the Crystallography Open Database"}, "values": {"filled_shells": {"C 2p": {"electrons_per_atom": 2.8, "centre_eV": -4.98, "lower_mark_eV": -9.4, "upper_mark_eV": -1.6}, "H 1s": {"electrons_per_atom": 0.7, "centre_eV": -5.2, "lower_mark_eV": -10.0, "upper_mark_eV": -2.3}, "O 2p": {"electrons_per_atom": 4.5, "centre_eV": -4.34, "lower_mark_eV": -9.1, "upper_mark_eV": -1.2}, "N 2p": {"electrons_per_atom": 3.6, "centre_eV": -3.25, "lower_mark_eV": -9.2, "upper_mark_eV": -0.7}}, "shares_within_0.3_eV_of_the_valence_band_top_percent": {"C 2p": 73, "O 2p": 16, "H 1s": 6, "N 2p": 4, "the rest": 1}, "shares_within_0.3_eV_of_the_conduction_band_bottom_percent": {"C 2p": 71, "O 2p": 13, "N 2p": 8, "H 1s": 3, "the rest": 4}, "shares_of_the_highest_filled_state_percent": {"C 2p": 73, "O 2p": 16, "H 1s": 6, "N 2p": 5, "the rest": 1}, "shares_of_the_lowest_empty_state_percent": {"C 2p": 72, "O 2p": 13, "N 2p": 7, "H 1s": 3, "the rest": 4}}, "ground_state": {"method": "r²SCAN+rVV10", "program": "our DFT code", "energy_above_hull_meV_per_atom": 157, "magnetic_order": "none"}, "notes_on_the_results": {"notes": ["The remaining notes are on the crystal's structure and ground state.", "Its volume ends 8% smaller than in the measured structure from which it began. The calculation leaves out thermal and zero-point expansion."]}, "run_times": {"this_property": ["Our DFT code, r²SCAN+rVV10 single point with density of states (58 atoms, 48 k-points, 486-point k-mesh for the density of states): 4.6 min on 16 vCPUs (Intel Xeon)."]}}